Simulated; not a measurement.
{"material": "P2₁/m TaSe₃(001) on R-3m PdCoO₂(01-12)", "family": "joints between two conductors", "design": {"substrate": "PdCoO2", "film": "TaSe3", "fit": 1}, "method": "One abrupt interface between two stoichiometric slabs in vacuum, at 0 K, with the film strained to the substrate. Indices are on the axes of each space group's standard setting. Each crystal was relaxed beforehand in r²SCAN+rVV10 in VASP. The learned potential PET-MAD ranked its faces and endings, and with D3 chose the arrangement, and but for magnetic metals and some other magnets set the film's thinning and inner displacements and each slab's far face, which DFT holds as they are. r²SCAN+rVV10 in our DFT code (PAW, 480 eV, dipole correction) relaxed up to 6 Å on each side of the interface, and the same atoms of each slab alone, for up to three pairs of endings. The values are those of the pair with the highest work of separation less the cost of its two cuts, which is the potential's less what the bare slabs gain in DFT.", "check_against_measurements": {"summary": "The works were compared with published values for 30 pairs. The 6 pairs of solid elements, whose values rest on estimated surface energies, were 0.27 J/m² off (root mean square), but the 24 of a metal on a carbide, nitride or boride, mostly measured as liquid drops and then raised by 28% (the median by which the solid metals' calculated surface energies exceed their liquids' measured surface tensions), were 1.3 J/m² too high on average, and their differences hardly beat predicting none (1.15 against 1.26 J/m²). The work functions of 41 faces, nearly all of elements, were 0.31 eV off, and 0.11 eV too low on average. Works between other compounds, and the distance, are unchecked. About a fifth of the library was added after this comparison: most of its magnets, ordered alloys and semimetals, every crystal of over 24 atoms, and those with Pr, Nd or a noble gas.", "properties": {"work of separation": {"bar": "missed, with an error in a change of 1.18 J/m², against a bar of 0.45 and 1.44 for predicting no change", "least_change_taken_as_resolved": "1.45 J/m²"}, "contact potential": {"bar": "missed, with an error in a change of 0.41 eV, against a bar of 0.30 and 0.82 for predicting no change", "least_change_taken_as_resolved": "0.45 eV"}}}, "warnings": ["Nothing tests how far the two crystals would react in time, or whether this interface could be grown. Other faces, endings or oxygen contents can give very different values."], "substrate": {"formula": "PdCoO2", "space_group": "R-3m", "lattice_lengths_A": [2.817, 2.817, 17.74], "face": "(01-12)", "cells_in_the_ending": 1, "outer_planes_before_relaxing": "O, PdCo at 0.5 Å, O at 1.1 Å, O at 2.4 Å", "on_the_relaxed_bare_face": "each element's outermost atom lies at a depth of 0.0 Å for O, 0.5 Å for Co and 0.6 Å for Pd", "bare_work_function_eV": 5.02}, "film": {"formula": "TaSe3", "space_group": "P2_1/m", "lattice_lengths_A": [9.876, 3.516, 10.539], "face": "(001)", "cells_in_the_ending": 1, "outer_planes_before_relaxing": "Se, Se₂ at 0.6 Å, Ta at 1.1 Å, Ta at 2.5 Å", "on_the_relaxed_bare_face": "each element's outermost atom lies at a depth of 0.0 Å for Se and 1.5 Å for Ta", "note": "The lattice lengths are the unstrained crystal's, and the bare levels the strained film's.", "bare_work_function_eV": 5.69}, "fit": "3 cells of TaSe₃(001) on 6 of PdCoO₂(01-12), with [110] along [6-2-4-1], in 103.7 Å² and 216 atoms; the film is strained by +1.2% and −1.7% in the plane and +1.0% along its normal", "values": {"work_of_separation_J_per_m2": 0.68, "shortest_distance_across_A": 2.45, "contact_potential_eV": 0.68}, "standard_errors": {}, "definitions": {"work_of_separation_J_per_m2": "The energy to part the interface into two relaxed slabs, with the film still strained.", "shortest_distance_across_A": "The shortest distance between an atom of the substrate and one of the film.", "contact_potential_eV": "The film's work function less the substrate's, on the bare faces that join."}, "search": ["the learned potential PET-MAD, with D3's dispersion, relaxed 32 placings, and has a work of separation of 0.70 J/m² for this one", "PdCoO₂ ends, before relaxing and in one cell of its face, in O, PdCo at 0.5 Å, O at 1.1 Å, O at 2.4 Å", "TaSe₃ ends, before relaxing and in one cell of its face, in Se, Se₂ at 0.6 Å, Ta at 1.1 Å, Ta at 2.5 Å"], "other_endings": [], "bonding": "shortest distance across 2.45 Å (Se–Co, the film's atom first); contacts within 1.17 times their covalent radii and 0.7 Å of both atoms' shortest: Se–Co 1.9 per nm² at 2.45–2.51 Å, Se–Pd 2.9 per nm² at 2.53–2.84 Å", "structure": {"cell_A": [[8.451, 6.133, 0.0], [-8.451, 6.133, 0.0], [0.0, 0.0, 44.8]], "symbols": "O Co Pd O O Co Pd O O Co Pd O O Co Pd O O Co Pd O O Co Pd O O Co Pd O O Co Pd O O Co Pd O O Co Pd O O Co Pd O O Co Pd O O Co Pd O O Co Pd O O Co Pd O O Co Pd O O Co Pd O O Co Pd O O Co Pd O O Co Pd O O Co Pd O O Co Pd O O Co Pd O O Co Pd O O Co Pd O O Co Pd O O Co Pd O O Co Pd O O Co Pd O O Co Pd O Se Se Se Ta Ta Se Se Se Se Se Se Ta Ta Se Se Se Se Se Se Ta Ta Se Se Se Se Se Se Ta Ta Se Se Se Se Se Se Ta Ta Se Se Se Se Se Se Ta Ta Se Se Se Se Se Se Ta Ta Se Se Se Se Se Se Ta Ta Se Se Se Se Se Se Ta Ta Se Se Se Se Se Se Ta Ta Se Se Se Se Se Se Ta Ta Se Se Se Se Se Se Ta Ta Se Se Se", "substrate_atoms": 120, "positions_from_the_learned_potential_A": [[-4.23, 8.5, 6.84], [2.82, 3.41, 7.38], [-4.22, 6.62, 7.41], [4.23, 4.63, 7.82], [2.82, 3.05, 9.18], [4.23, 4.19, 9.68], [-5.63, 7.25, 9.71], [2.82, 5.32, 10.22], [4.23, 3.7, 11.52], [2.82, 4.84, 12.05], [-4.23, 7.91, 12.05], [4.23, 5.98, 12.58], [2.82, 4.37, 13.87], [4.23, 5.5, 14.42], [2.82, 2.44, 14.37], [-5.63, 6.64, 14.87], [4.24, 5.06, 16.29], [-5.63, 6.25, 16.67], [4.22, 3.1, 16.72], [-4.27, 7.35, 17.23], [-1.41, 8.5, 6.84], [-2.82, 9.54, 7.38], [-1.41, 6.62, 7.41], [-1.41, 10.77, 7.82], [-2.82, 9.18, 9.18], [-1.41, 10.32, 9.68], [-2.82, 7.25, 9.71], [5.63, 5.32, 10.22], [-1.41, 9.83, 11.52], [5.63, 4.84, 12.05], [-1.41, 7.91, 12.05], [7.04, 5.98, 12.58], [5.63, 4.36, 13.88], [7.04, 5.5, 14.42], [-2.82, 8.58, 14.4], [-2.82, 6.65, 14.95], [-1.41, 11.18, 16.27], [-2.85, 6.24, 16.79], [-1.42, 9.22, 16.71], [-1.43, 7.33, 17.25], [1.41, 2.37, 6.84], [0.0, 3.41, 7.38], [-7.04, 6.62, 7.41], [1.41, 4.63, 7.82], [0.0, 3.05, 9.18], [1.41, 4.19, 9.68], [0.0, 1.12, 9.71], [0.0, 5.32, 10.22], [1.41, 3.7, 11.52], [0.0, 4.84, 12.05], [1.41, 1.77, 12.05], [1.41, 5.98, 12.57], [-0.01, 4.37, 13.87], [1.4, 5.5, 14.4], [-0.01, 2.44, 14.37], [-0.0, 0.51, 14.9], [1.39, 5.05, 16.26], [0.03, 0.05, 16.74], [1.43, 3.09, 16.65], [1.43, 1.19, 17.11], [1.41, 8.5, 6.84], [0.0, 9.54, 7.38], [1.41, 6.62, 7.41], [1.41, 10.77, 7.82], [0.0, 9.18, 9.18], [1.41, 10.32, 9.68], [0.0, 7.25, 9.71], [0.0, 11.46, 10.22], [1.41, 9.83, 11.52], [0.0, 10.97, 12.05], [1.41, 7.91, 12.05], [-7.04, 5.98, 12.56], [-0.0, 10.5, 13.87], [-7.04, 5.5, 14.38], [-0.0, 8.58, 14.39], [-0.01, 6.65, 14.91], [1.43, 11.14, 16.2], [-0.03, 6.26, 16.72], [1.39, 9.19, 16.67], [1.38, 7.29, 17.21], [4.23, 8.5, 6.84], [2.82, 9.54, 7.38], [4.23, 6.62, 7.41], [-4.22, 4.63, 7.82], [2.82, 9.18, 9.18], [-4.23, 4.19, 9.68], [2.82, 7.25, 9.71], [-5.63, 5.32, 10.22], [-4.22, 3.7, 11.52], [-5.63, 4.84, 12.05], [4.23, 7.91, 12.05], [-4.22, 5.98, 12.57], [-5.62, 4.36, 13.86], [-4.22, 5.5, 14.4], [2.83, 8.57, 14.37], [2.81, 6.64, 14.9], [-4.22, 5.05, 16.25], [2.8, 6.25, 16.69], [-4.21, 3.09, 16.7], [4.19, 7.32, 17.17], [-1.41, 2.37, 6.84], [-2.82, 3.41, 7.38], [7.04, 6.62, 7.41], [-1.41, 4.63, 7.82], [-2.82, 3.05, 9.18], [-1.41, 4.19, 9.68], [5.64, 7.25, 9.71], [-2.82, 5.32, 10.22], [-1.41, 3.7, 11.52], [-2.82, 4.84, 12.05], [-1.41, 1.77, 12.05], [-1.41, 5.98, 12.58], [-2.81, 4.36, 13.88], [-1.42, 5.5, 14.42], [-2.81, 2.44, 14.42], [5.64, 6.64, 14.93], [-1.43, 5.06, 16.28], [5.65, 6.27, 16.8], [-1.36, 3.11, 16.72], [-1.33, 1.21, 17.2], [-3.7, 8.14, 37.96], [-5.5, 5.64, 37.16], [2.72, 8.48, 36.88], [-2.98, 6.16, 36.49], [1.85, 10.24, 35.15], [-3.81, 7.98, 34.81], [2.14, 7.66, 34.62], [-4.1, 4.59, 34.44], [1.9, 10.29, 32.4], [-4.36, 7.22, 32.28], [1.66, 6.93, 32.0], [-4.06, 4.64, 31.7], [0.83, 8.73, 30.28], [-4.91, 6.47, 29.98], [3.34, 9.26, 29.69], [1.28, 6.36, 29.18], [1.05, 8.99, 27.48], [-3.84, 8.13, 26.98], [-4.03, 4.79, 26.69], [1.5, 6.62, 26.38], [-4.89, 6.61, 24.96], [0.66, 8.41, 24.68], [-4.6, 4.02, 24.37], [-2.4, 7.1, 24.26], [-4.83, 6.68, 22.22], [0.17, 7.66, 22.08], [3.29, 9.41, 21.85], [-2.34, 7.13, 21.46], [-5.98, 5.18, 20.26], [-0.36, 6.92, 19.77], [-3.43, 5.56, 19.44], [2.98, 9.2, 18.89], [1.94, 4.05, 37.96], [0.13, 1.55, 37.16], [-0.1, 10.53, 36.88], [2.66, 2.07, 36.49], [7.49, 6.15, 35.15], [1.82, 3.89, 34.81], [-0.68, 9.7, 34.62], [-6.92, 6.63, 34.44], [7.53, 6.2, 32.4], [1.28, 3.13, 32.28], [-1.16, 8.98, 32.0], [-6.88, 6.69, 31.7], [-1.99, 10.77, 30.28], [0.72, 2.38, 29.98], [0.53, 11.31, 29.69], [-1.54, 8.4, 29.18], [6.68, 4.9, 27.48], [1.79, 4.04, 26.98], [-6.85, 6.83, 26.69], [-1.32, 8.66, 26.38], [0.75, 2.52, 24.96], [-2.16, 10.46, 24.68], [-7.41, 6.07, 24.37], [3.23, 3.01, 24.26], [0.76, 2.58, 22.22], [-2.65, 9.71, 22.01], [0.48, 11.42, 21.92], [3.26, 3.07, 21.5], [-0.39, 0.98, 20.32], [-3.24, 8.94, 19.72], [-6.33, 7.65, 19.61], [0.18, 11.18, 18.9], [-0.88, 6.1, 37.96], [-2.69, 3.59, 37.16], [5.54, 6.44, 36.88], [-0.16, 4.11, 36.49], [4.67, 8.2, 35.15], [-1.0, 5.94, 34.81], [4.96, 5.61, 34.62], [-1.29, 2.54, 34.44], [4.71, 8.25, 32.4], [-1.54, 5.18, 32.28], [4.48, 4.89, 32.0], [-1.25, 2.6, 31.7], [3.64, 6.68, 30.28], [-2.09, 4.43, 29.98], [6.16, 7.22, 29.69], [4.1, 4.31, 29.18], [3.86, 6.95, 27.48], [-1.02, 6.09, 26.98], [-1.22, 2.74, 26.69], [4.31, 4.57, 26.38], [-2.07, 4.56, 24.96], [3.48, 6.37, 24.68], [-1.78, 1.98, 24.37], [0.42, 5.05, 24.26], [-2.04, 4.61, 22.19], [2.97, 5.64, 22.06], [6.07, 7.36, 21.96], [0.44, 5.1, 21.48], [-3.19, 3.0, 20.21], [2.38, 4.82, 19.73], [-0.73, 3.43, 19.4], [5.69, 6.66, 19.32]], "relaxed_positions_A": [[-4.23, 8.5, 6.84], [2.82, 3.41, 7.38], [-4.22, 6.62, 7.41], [4.23, 4.63, 7.82], [2.82, 3.05, 9.18], [4.23, 4.19, 9.68], [-5.63, 7.25, 9.71], [2.82, 5.32, 10.22], [4.23, 3.7, 11.52], [2.82, 4.84, 12.05], [-4.23, 7.91, 12.05], [4.23, 5.98, 12.58], [2.82, 4.36, 13.87], [4.24, 5.5, 14.42], [2.82, 2.44, 14.36], [-5.63, 6.64, 14.86], [4.24, 5.06, 16.28], [-5.63, 6.25, 16.65], [4.21, 3.09, 16.68], [-4.27, 7.34, 17.19], [-1.41, 8.5, 6.84], [-2.82, 9.54, 7.38], [-1.41, 6.62, 7.41], [-1.41, 10.77, 7.82], [-2.82, 9.18, 9.18], [-1.41, 10.32, 9.68], [-2.82, 7.25, 9.71], [5.63, 5.32, 10.22], [-1.41, 9.83, 11.52], [5.63, 4.84, 12.05], [-1.41, 7.91, 12.05], [7.04, 5.98, 12.57], [5.63, 4.36, 13.88], [7.04, 5.51, 14.42], [-2.82, 8.57, 14.39], [-2.82, 6.65, 14.93], [-1.41, 11.18, 16.26], [-2.85, 6.24, 16.76], [-1.44, 9.21, 16.67], [-1.44, 7.34, 17.22], [1.41, 2.37, 6.84], [0.0, 3.41, 7.38], [-7.04, 6.62, 7.41], [1.41, 4.63, 7.82], [0.0, 3.05, 9.18], [1.41, 4.19, 9.68], [0.0, 1.12, 9.71], [0.0, 5.32, 10.22], [1.41, 3.7, 11.52], [0.0, 4.84, 12.05], [1.41, 1.77, 12.05], [1.41, 5.98, 12.57], [-0.01, 4.36, 13.87], [1.4, 5.5, 14.4], [-0.01, 2.43, 14.36], [-0.0, 0.51, 14.89], [1.39, 5.05, 16.24], [0.05, 0.05, 16.73], [1.42, 3.08, 16.63], [1.43, 1.19, 17.1], [1.41, 8.5, 6.84], [0.0, 9.54, 7.38], [1.41, 6.62, 7.41], [1.41, 10.77, 7.82], [0.0, 9.18, 9.18], [1.41, 10.32, 9.68], [0.0, 7.25, 9.71], [0.0, 11.46, 10.22], [1.41, 9.83, 11.52], [0.0, 10.97, 12.05], [1.41, 7.91, 12.05], [-7.04, 5.98, 12.55], [-0.0, 10.49, 13.87], [-7.04, 5.5, 14.38], [-0.01, 8.57, 14.38], [-0.01, 6.64, 14.91], [1.44, 11.14, 16.17], [-0.03, 6.26, 16.72], [1.39, 9.17, 16.64], [1.38, 7.3, 17.2], [4.23, 8.5, 6.84], [2.82, 9.54, 7.38], [4.23, 6.62, 7.41], [-4.22, 4.63, 7.82], [2.82, 9.18, 9.18], [-4.23, 4.19, 9.68], [2.82, 7.25, 9.71], [-5.63, 5.32, 10.22], [-4.22, 3.7, 11.52], [-5.63, 4.84, 12.05], [4.23, 7.91, 12.05], [-4.22, 5.98, 12.57], [-5.63, 4.35, 13.86], [-4.22, 5.5, 14.4], [2.83, 8.56, 14.36], [2.81, 6.64, 14.89], [-4.22, 5.04, 16.23], [2.8, 6.25, 16.69], [-4.2, 3.08, 16.69], [4.18, 7.32, 17.18], [-1.41, 2.37, 6.84], [-2.82, 3.41, 7.38], [7.04, 6.62, 7.41], [-1.41, 4.63, 7.82], [-2.82, 3.05, 9.18], [-1.41, 4.19, 9.68], [5.64, 7.25, 9.71], [-2.82, 5.32, 10.22], [-1.41, 3.7, 11.52], [-2.82, 4.84, 12.05], [-1.41, 1.77, 12.05], [-1.41, 5.98, 12.57], [-2.81, 4.36, 13.88], [-1.42, 5.5, 14.42], [-2.81, 2.44, 14.41], [5.64, 6.64, 14.93], [-1.43, 5.05, 16.26], [5.66, 6.28, 16.82], [-1.36, 3.09, 16.69], [-1.31, 1.21, 17.23], [-3.7, 8.07, 38.02], [-5.5, 5.56, 37.22], [2.72, 8.41, 36.94], [-2.98, 6.08, 36.55], [1.85, 10.17, 35.21], [-3.81, 7.91, 34.87], [2.14, 7.58, 34.67], [-4.1, 4.52, 34.5], [1.9, 10.22, 32.46], [-4.36, 7.15, 32.33], [1.66, 6.86, 32.06], [-4.06, 4.57, 31.76], [0.83, 8.65, 30.34], [-4.91, 6.4, 30.03], [3.34, 9.19, 29.74], [1.28, 6.28, 29.24], [1.05, 8.92, 27.54], [-3.84, 8.06, 27.03], [-4.03, 4.72, 26.75], [1.5, 6.55, 26.44], [-4.89, 6.54, 25.02], [0.66, 8.34, 24.74], [-4.6, 3.95, 24.43], [-2.4, 7.03, 24.32], [-4.81, 6.64, 22.28], [0.18, 7.61, 22.2], [3.32, 9.38, 21.86], [-2.32, 7.11, 21.52], [-5.98, 5.15, 20.27], [-0.36, 6.78, 19.8], [-3.42, 5.53, 19.5], [2.99, 9.18, 18.89], [1.94, 3.98, 38.02], [0.13, 1.48, 37.22], [-0.1, 10.46, 36.94], [2.66, 1.99, 36.55], [7.49, 6.08, 35.21], [1.82, 3.82, 34.87], [-0.68, 9.63, 34.67], [-6.92, 6.56, 34.5], [7.53, 6.13, 32.46], [1.28, 3.06, 32.33], [-1.16, 8.9, 32.06], [-6.88, 6.61, 31.76], [-1.99, 10.7, 30.34], [0.72, 2.31, 30.03], [0.53, 11.23, 29.74], [-1.54, 8.33, 29.24], [6.68, 4.83, 27.54], [1.79, 3.97, 27.03], [-6.85, 6.76, 26.75], [-1.32, 8.59, 26.44], [0.75, 2.45, 25.02], [-2.16, 10.39, 24.74], [-7.41, 6.0, 24.43], [3.23, 2.94, 24.32], [0.79, 2.54, 22.26], [-2.64, 9.66, 22.15], [0.49, 11.39, 21.94], [3.29, 3.04, 21.55], [-0.4, 0.92, 20.29], [-3.24, 8.85, 19.78], [-6.31, 7.61, 19.65], [0.2, 11.14, 18.88], [-0.88, 6.02, 38.02], [-2.69, 3.52, 37.22], [5.54, 6.37, 36.94], [-0.16, 4.04, 36.55], [4.67, 8.12, 35.21], [-1.0, 5.87, 34.87], [4.96, 5.54, 34.67], [-1.29, 2.47, 34.5], [4.71, 8.18, 32.46], [-1.54, 5.11, 32.33], [4.48, 4.81, 32.06], [-1.25, 2.52, 31.76], [3.64, 6.61, 30.34], [-2.09, 4.36, 30.03], [6.16, 7.15, 29.74], [4.1, 4.24, 29.24], [3.86, 6.88, 27.54], [-1.02, 6.01, 27.03], [-1.22, 2.67, 26.75], [4.31, 4.5, 26.44], [-2.07, 4.49, 25.02], [3.48, 6.3, 24.74], [-1.78, 1.91, 24.43], [0.42, 4.98, 24.32], [-2.01, 4.57, 22.24], [3.0, 5.59, 22.19], [6.12, 7.35, 21.99], [0.49, 5.08, 21.55], [-3.17, 2.95, 20.21], [2.37, 4.73, 19.76], [-0.73, 3.39, 19.44], [5.65, 6.56, 19.32]], "largest_force_eV_per_A": 0.065}, "run_times": ["structure search with the learned potential PET-MAD and D3 (216 atoms): 533 s on 16 vCPUs (AMD EPYC).", "r²SCAN+rVV10 relaxation of a slab in our DFT code, 3 runs (96 to 216 atoms): 91 to 1,246 s each on 16 vCPUs (AMD EPYC).", "r²SCAN+rVV10 single point of a slab in our DFT code (216 atoms): 420 s on 60 vCPUs (AMD EPYC).", "r²SCAN+rVV10 single point of a slab in our DFT code, 2 runs (96 to 120 atoms): 153 to 181 s each on 16 vCPUs (AMD EPYC, Intel Xeon)."]}